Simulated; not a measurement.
{"property": "formation energy and charge levels of a defect in a 2D semiconductor or insulator", "host": "monolayer PdS₂ (pentagonal)", "formula": "PdS2", "defect": "an adatom of Br", "symbol": "Br_ad", "series": ["Adatoms on monolayer PdS₂, with what is put in changing", "Monolayers with Br as an adatom, with the host changing"], "method": "Plane-wave PAW DFT in our DFT code, on a free-standing monolayer that repeats only in its plane, with no symmetry and no vibrations. r²SCAN+rVV10 made 102 rough relaxations in a cell of 48 sites at one k-point, from different sites, remade bonds, random moves and net spins, and from the lowest neutral shapes among 120 relaxations in a learned potential. The search had no starts from the learned potential PET-MAD. In 3,051 other cases its starts gave a neutral form over 0.1 eV (4% of a typical gap) below the other first starts' in 1.0%, and such a form of another defect in 2.4%. That test covered only neutral states. r²SCAN+rVV10 relaxed the lowest few at each charge in the main cell of 72 sites at Γ, and HSE06, which has no dispersion here, relaxed the lowest few of those, and each charge's shape at the next. r²SCAN+rVV10 also tried HSE06's lowest. rev-vdW-DF2 relaxed only r²SCAN+rVV10's lowest, or failing that HSE06's. Each of these three functionals has its own lattice, which is held. Forces were brought under 0.025 eV/Å. The charges from −2 to +2 were tried. The screened hybrid is a single point on HSE06's structure. It is r²SCAN with a share of exact exchange that follows the sheet's calculated screening, from 7% at short range to 100% at long range. Spin–orbit coupling is only in the values that name it, which are single points with any moment along the normal. Each listed charge's lowest state in the main cell was tested by our DFT code's search for lower electronic states. A charged cell is corrected to a lone defect by our own form of the dielectric-slab correction (after Komsa and others, Phys. Rev. X 4, 031044), with r²SCAN+rVV10's static polarisabilities and the far atoms' potentials.", "lab_check_and_known_error": "This kind missed its lab check for levels, sites and ionisation energies, and passed it for the type of doping. The levels were measured by tunnelling in Mo and W dichalcogenides on substrates, while these sheets are free, and are themselves uncertain by 0.1 to 0.35 eV. With spin–orbit shifts added, HSE06's one-electron levels missed 21 measured depths by 0.30 eV on average (14% of the gap, against a mark of 10%), mostly by being shallower, and ordered 87% of clearly different pairs rightly. Its charge transition levels missed 12 by 0.29 eV (15%), the screened hybrid's by 0.27 (14%), and both ordered only 55% rightly. HSE06 had the measured type of doping in 24 of 26 cases, and the site, shape or spin in 10 of 14, some of them measured on thicker crystals, and two hosts' ionisation energies missed by 3% on average. Before doubtful measurements were set aside those were 25 of 29, 10 of 15 and, for three hosts, 6%. No formation energy was checked against a measurement. In r²SCAN+rVV10, and mostly in Mo and W dichalcogenides, a cell about twice as large moved formation energies and levels by 0.02 eV on average (under 1% of the mean energy or gap), though a shallow carrier's can move by 0.2. In that functional VASP repeated 49 formation energies to 0.02 eV on average (0.7% of their mean size), and 99 levels to under 0.01 eV (0.3% of the gap). In 59 cases from across this kind, a search with three times the starts found an HSE06 state that was over 0.1 eV lower (4% of a typical gap) at 10 of 195 charges, by up to 0.85 eV, though at none in a Mo or W dichalcogenide.", "definitions": "A defect counts as named while its guests stay near their sites and no other atom leaves its own by most of a bond. Other defects of the same atoms, such as swaps, weren't searched in full. Charge transition levels are thermodynamic, between the lowest shapes and spins found at each charge, and include the weakly screened energy of charging a sheet in vacuum. Of the band gaps, only the screened hybrid's and G₀W₀'s have that energy too, so a level just beyond another method's edge (a negative depth) can be inside a free sheet's gap. The screened hybrid's depths can be a few tenths of an eV too large, as its gap is mostly wider than G₀W₀'s and lacks spin–orbit coupling. A substrate or a dielectric would narrow the gap, and make donors and acceptors shallower. A carrier spreads over the cell if its mean weight on the outer half of the atoms is over 60% of that on all. A charge that is only such a carrier isn't counted, and a method that doesn't hold a charge has no value for its levels. A defect that is positive at mid-gap acts as a donor, and one that is negative as an acceptor, while a neutral one may still be a deep trap. There two charges are given where a level lies within 0.1 eV, and a neutral defect's spread carrier counts as given up. The screening length is 2π times the in-plane polarisability. One-electron levels are Kohn–Sham eigenvalues above that method's valence band, aligned by the far atoms with no charge correction. They're among the ten bands on either side of the last filled one, less those that spread over the cell. Without spin or spin–orbit coupling each holds two electrons. HSE06's solid reservoirs have r²SCAN+rVV10's cells, which are scaled to its own minimum unless they hold layers, chains or molecules. In a limit that is rich in one of the host's elements, the monolayer sets the other's, and no further compound is considered. A method in which the monolayer is unstable against its elements has no such limits. Heights count from the bent sheet, and nearest atoms are in Å from the defect's middle, with z along the normal. Moments are Hirshfeld's. A small v is a vacancy.", "notes": ["HSE06 suits metals poorly, so its formation energies that rest on metallic Pd are less sure, though the levels don't rest on that. In HSE06, r²SCAN+rVV10 and rev-vdW-DF2 that metal has a cohesion of about 3.0, 4.4 and 4.0 eV an atom.", "Br_ad(-1) ended with another shape in rev-vdW-DF2 than it started with.", "At the charge +2, r²SCAN+rVV10 didn't hold a further hole at the defect.", "At the charge -2, r²SCAN+rVV10 didn't hold a further electron at the defect."], "host_values": {"lattice_constants_Å": {"HSE06": [5.427, 5.524], "r²SCAN+rVV10": [5.407, 5.526], "rev-vdW-DF2": [5.435, 5.551]}, "bonds_in_HSE06_Å": {"S–S": [2.08], "Pd–S": [2.31, 2.32]}, "band_gap_eV": {"HSE06": 2.19, "screened hybrid": 2.76, "r²SCAN+rVV10": 1.44, "rev-vdW-DF2": 1.3, "r²SCAN+rVV10 with spin–orbit coupling": 1.41, "G₀W₀ from r²SCAN, on HSE06's structure": 2.49}, "valence_band_from_the_vacuum_eV": {"HSE06": -6.2, "screened hybrid": -6.53, "r²SCAN+rVV10": -5.75, "rev-vdW-DF2": -5.78, "r²SCAN+rVV10 with spin–orbit coupling": -5.75}, "static_screening_length_in_r²SCAN+rVV10_Å": 24.8, "formation_energy_eV_per_formula_unit": {"HSE06": -1.29, "r²SCAN+rVV10": -0.65, "rev-vdW-DF2": -0.58}}, "formation_energy_when_neutral_eV": {"from solid Br (Cmce)": {"HSE06": 0.49, "r²SCAN+rVV10": 0.28, "rev-vdW-DF2": 0.34}}, "energy_released_as_the_free_neutral_atom_joins_the_sheet_eV": {"HSE06": 0.68, "r²SCAN+rVV10": 1.2, "rev-vdW-DF2": 1.21}, "charge_with_the_Fermi_level_at_mid_gap": {"HSE06": "0", "screened hybrid": "0", "r²SCAN+rVV10": "0", "rev-vdW-DF2": "0"}, "charges_stable_within_the_gap": {"HSE06": [1, 0, -1], "screened hybrid": [1, 0, -1]}, "charge_transition_levels": [{"transition": "(+1/0)", "from_the_vacuum_eV": {"HSE06": -5.92, "screened hybrid": -6.06, "r²SCAN+rVV10": -6.03, "rev-vdW-DF2": -6.03, "r²SCAN+rVV10 with spin–orbit coupling": -6.04}, "above_the_valence_band_eV": {"HSE06": 0.28, "screened hybrid": 0.47, "r²SCAN+rVV10": -0.28, "rev-vdW-DF2": -0.25, "r²SCAN+rVV10 with spin–orbit coupling": -0.29}, "below_the_conduction_band_eV": {"HSE06": 1.9, "screened hybrid": 2.29, "r²SCAN+rVV10": 1.72, "rev-vdW-DF2": 1.55, "r²SCAN+rVV10 with spin–orbit coupling": 1.71}}, {"transition": "(0/-1)", "from_the_vacuum_eV": {"HSE06": -4.48, "screened hybrid": -4.49, "r²SCAN+rVV10": -4.47, "rev-vdW-DF2": -4.65, "r²SCAN+rVV10 with spin–orbit coupling": -4.47}, "above_the_valence_band_eV": {"HSE06": 1.73, "screened hybrid": 2.04, "r²SCAN+rVV10": 1.28, "rev-vdW-DF2": 1.13, "r²SCAN+rVV10 with spin–orbit coupling": 1.28}, "below_the_conduction_band_eV": {"HSE06": 0.46, "screened hybrid": 0.72, "r²SCAN+rVV10": 0.15, "rev-vdW-DF2": 0.17, "r²SCAN+rVV10 with spin–orbit coupling": 0.14}}], "agreement_of_the_methods": "HSE06, r²SCAN+rVV10 and rev-vdW-DF2 agree on the sign of the formation energy from the elements, and span 0.21 eV, or 43% of the largest. HSE06, screened hybrid, r²SCAN+rVV10 and rev-vdW-DF2 agree on its charge at mid-gap. From the vacuum, the 4 functionals' (+1/0) levels span 0.14 eV, or 6% of HSE06's gap. From the vacuum, the 4 functionals' (0/-1) levels span 0.18 eV, or 8% of HSE06's gap.", "states": [{"charge": 1, "method": "HSE06", "net_spin_μB": 0, "structure": "One Br lies 2.03 Å beyond the sheet's outer plane of atoms, leaning from its nearest atom, with 1 S at 2.21 Å.", "Bader_charges_e": ["Br -0.01"], "one_electron_levels_in_the_gap_eV": {"HSE06": ["1.51: empty, 47% on S, 30% on Br, 24% on Pd", "2.01 (×2): empty, 54% on S, 45% on Pd"], "r²SCAN+rVV10 with spin–orbit coupling": ["0.75 (×2): empty", "1.25 (×2): empty", "1.30 (×2): empty"]}, "charge_correction_eV": 0.76, "nearest_atoms": ["Br 0.00 0.00 2.70", "S -0.40 -0.30 0.54", "S 0.77 0.97 -0.53", "Pd 0.21 -2.46 0.06", "Pd -2.55 0.36 0.10"], "next_states_found": [{"higher_by_eV": {"HSE06": 0.72}, "net_spin_μB": 0, "structure": "One Br lies 1.92 Å beyond the sheet's outer plane of atoms, leaning from its nearest atom, with 1 Pd at 2.43 Å. The sheet bends by 0.3 Å across the cell."}]}, {"charge": 0, "method": "HSE06", "net_spin_μB": 1, "structure": "One Br lies 2.06 Å beyond the sheet's outer plane of atoms, leaning from its nearest atom, with 1 Pd at 2.60 Å. The sheet bends by 0.2 Å across the cell.", "largest_moments_μB": ["Br 0.44", "Pd 0.38", "S 0.05"], "Bader_charges_e": ["Br -0.35"], "one_electron_levels_in_the_gap_eV": {"HSE06": ["2.11: up, empty, 55% on S, 45% on Pd", "1.37: down, empty, 40% on Pd, 39% on Br, 20% on S"], "r²SCAN+rVV10 with spin–orbit coupling": ["0.02: filled", "0.68: empty", "1.36: empty"]}, "nearest_atoms": ["Br 0.00 0.00 2.89", "Pd -0.49 0.44 0.37", "S -2.71 -0.17 0.85", "S -1.07 2.65 0.87", "S 2.86 -0.19 0.79"], "next_states_found": [{"higher_by_eV": {"HSE06": 0.1}, "net_spin_μB": 1, "structure": "One Br lies 2.43 Å beyond the sheet's outer plane of atoms, leaning from its nearest atom, with 1 S at 2.68 Å."}]}, {"charge": -1, "method": "HSE06", "net_spin_μB": 0, "structure": "One Br lies 2.31 Å beyond the sheet's outer plane of atoms, leaning from its nearest atom, with 1 Pd at 2.94 Å. The sheet bends by 0.1 Å across the cell.", "Bader_charges_e": ["Br -0.70"], "one_electron_levels_in_the_gap_eV": {"HSE06": ["0.09: filled, 70% on S, 29% on Pd", "0.13: filled, 65% on S, 31% on Pd, 5% on Br", "0.82: filled, 88% on Br, 9% on S", "0.85: filled, 84% on Br, 10% on S, 5% on Pd", "1.10: filled, 62% on Br, 24% on Pd, 14% on S"], "r²SCAN+rVV10 with spin–orbit coupling": ["0.04 (×2): filled", "0.08 (×2): filled", "0.37 (×2): filled", "0.64 (×2): filled", "0.93 (×2): filled"]}, "charge_correction_eV": 0.92, "nearest_atoms": ["Br 0.00 0.00 3.08", "Pd 0.15 0.87 0.27", "S 2.33 0.28 0.84", "S 0.71 -2.51 0.77", "S -0.38 -1.28 -0.50", "S 0.75 3.04 0.77", "S -3.12 0.26 0.76"]}], "lowest_neutral_shapes_of_the_search": [{"method": "r²SCAN+rVV10, roughly, in the small cell", "above_the_lowest_eV": 0.0, "net_spin_μB": 1, "structure": "One Br lies 2.04 Å beyond the sheet's outer plane of atoms, leaning from its nearest atom, with 1 Pd at 2.60 Å. The sheet bends by 0.2 Å across the cell."}, {"method": "r²SCAN+rVV10, roughly, in the small cell", "above_the_lowest_eV": 0.24, "net_spin_μB": 1, "structure": "One Br lies 2.26 Å beyond the sheet's outer plane of atoms, leaning from its nearest atom, with 1 S at 2.68 Å."}, {"method": "r²SCAN+rVV10, roughly, in the small cell", "above_the_lowest_eV": 0.31, "net_spin_μB": 1, "structure": "One Br lies 2.52 Å beyond the sheet's outer plane of atoms, in line with a site of S along the normal, with 1 S at 2.59 Å."}], "run_times": ["r²SCAN+rVV10 single point in our DFT code (48 atoms): 17 s on 4 vCPUs (AMD EPYC).", "r²SCAN+rVV10 rough relaxations of the search, up to eight in turn, in our DFT code, 22 runs (49 atoms): 57 to 1,292 s each on 4 vCPUs (AMD EPYC 9755).", "relaxations with a learned potential, and not DFT (49 atoms): 3 s on one shared H100.", "r²SCAN+rVV10 single point in our DFT code, 5 runs (72 to 73 atoms): 18 to 84 s each on 16 vCPUs (AMD EPYC, AMD EPYC 9755).", "r²SCAN+rVV10 relaxation in our DFT code, 10 runs (73 atoms): 74 to 299 s each on 16 vCPUs (AMD EPYC 9755, Intel Xeon Platinum 8488C).", "HSE06 single point in our DFT code (72 atoms): 10 s on one H200.", "HSE06 relaxation in our DFT code, 9 runs (73 atoms): 11 to 22 s each on one H100.", "HSE06 search for a lower electronic state in our DFT code, 3 runs (73 atoms): 23 to 33 s each on one H100.", "r²SCAN+rVV10 search for a lower electronic state in our DFT code, 3 runs (73 atoms): 183 to 194 s each on 16 vCPUs (AMD EPYC 9755).", "screened hybrid single point in our DFT code (72 atoms): 20 s on one H100.", "screened hybrid single point with a search for a lower electronic state in our DFT code, 3 runs (73 atoms): 26 to 51 s each on one H100.", "rev-vdW-DF2 single point in our DFT code (72 atoms): 16 s on 16 vCPUs (AMD EPYC).", "rev-vdW-DF2 relaxation with a search for a lower electronic state in our DFT code, 3 runs (73 atoms): 76 to 154 s each on 16 vCPUs (AMD EPYC 9755).", "r²SCAN+rVV10 spin–orbit single point in our DFT code (72 atoms): 13 s on one H100.", "r²SCAN+rVV10 spin–orbit single point with a search for a lower electronic state in our DFT code, 3 runs (73 atoms): 13 to 24 s each on one H100."]}